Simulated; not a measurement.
{"formula": "Y2PdZn16", "space_group": "R3m", "property": "orbital make-up of the electronic states", "method": {"name": "r²SCAN, with Löwdin's projections of the states", "program": "our DFT code", "known_error": "In our tests on 61 crystals, our DFT code and VASP agreed within 0.05 eV on a centre and 1 point on a share nine times in ten, but another choice of orbitals often changes a share by 10 to 60% of itself, and typically moves a centre by 0.1 eV, or by 0.3 for an early metal's d and 0.7 for a metal's p."}, "notes": ["Our DFT code projects the states on free atoms' orbitals, made orthogonal by Löwdin's method, and our own script averages over energy, so counts and shares are approximate.", "A shell's centre is the mean energy of the middle 80% of its filled states, over all its element's atoms, and its marks are the means around their 10% and 90% points. Its count includes its share of the bonds, so a formally empty shell has one too.", "In our tests against measurement (in arXiv:1505.05245 and arXiv:2007.11150), r²SCAN put the d states of Zn and Cd 1.6 to 3.2 eV too high.", "Energies are from the Fermi level, and states are counted down to −12 eV, or −17 for Y 4d and Zn 3d. A shell may have gaps between its marks, so its centre is a mean and needn't be a level. Weight in a distant band can pull a mark far out, and the centre too.", "Densities of states are of both spins, and are converged to about 5%, except beside narrow peaks and in dips. Those at the Fermi level are averaged over about 0.1 eV, so beside a steep edge they take in its tail.", "The d shell of Y is wide enough to take in part of the neighbours' states, so its weight in the filled states and at the Fermi level can be too high."], "caution": "Some of these results are doubtful; see the notes after them.", "values": {"filled_shells": {"Y 4d": {"electrons_per_atom": 2.9, "centre_eV": -2.07, "lower_mark_eV": -6.6, "upper_mark_eV": -0.3}, "Pd 4d": {"electrons_per_atom": 9.6, "centre_eV": -3.19, "lower_mark_eV": -5.1, "upper_mark_eV": -2.0}, "Zn 3d": {"electrons_per_atom": 10.0, "centre_eV": -7.68, "lower_mark_eV": -8.4, "upper_mark_eV": -7.1}}, "states_at_the_fermi_level_per_eV_per_atom": 0.33, "mean_states_per_eV_per_atom_in_ranges_from_the_fermi_level": {"−1.5 to 0 eV": 0.36, "−0.3 to 0 eV": 0.36, "0 to 0.3 eV": 0.26, "0 to 1.5 eV": 0.21}, "shares_at_the_fermi_level_percent": {"Y 4d": 33, "Pd 4d": 3, "Zn 3d": 2, "the rest": 62}, "states_at_the_fermi_level_per_eV_per_atom_of_its_element": {"Y 4d": 1.03, "Pd 4d": 0.18, "Zn 3d": 0.008}}, "structure": {"cell": {"a": 8.855, "c": 12.984}, "sites": [["Y", "3a", 0, 0, 0], ["Y", "3a", 0, 0, 0.3271], ["Pd", "3a", 0, 0, 0.5642], ["Zn", "3a", 0, 0, 0.7654], ["Zn", "9b", 0.1641, 0.8359, 0.1482], ["Zn", "9b", 0.1653, 0.8347, 0.4947], ["Zn", "9b", 0.1714, 0.8286, 0.8427], ["Zn", "18c", 0.0412, 0.3742, 0.3276]], "relaxed_in": "r²SCAN", "starting_structure": "a calculated one from the Alexandria database"}, "ground_state": {"method": "r²SCAN", "program": "our DFT code", "energy_above_hull_meV_per_atom": 0, "magnetic_order": "none"}, "notes_on_the_results": {"notes": ["Within 1.5 eV of the Fermi level the density of states, per eV and atom and averaged over about 0.1 eV, is highest (0.41) at −1.30 eV. Within 1.5 eV of the Fermi level it is lowest (0.16) at +1.10 eV.", "The rest of the states lies in shells that aren't named, such as most elements' outer s, or in no orbital, as between the atoms. At the Fermi level it is so large that the named shells are a poor description. Most metals' empty p shells aren't projected on, so their neighbours' counts and shares take in part of that weight."]}, "run_times": {"this_property": ["Our DFT code, r²SCAN single point with density of states (19 atoms, 6×6×6 k-mesh, 10×10×10 k-mesh for the density of states): 74 s on 16 vCPUs (AMD EPYC)."]}}